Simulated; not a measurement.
{"formula": "Nb5In", "space_group": "P4/mmm", "property": "optical response and colour of a metal", "method": {"name": "r²SCAN", "program": "dft", "known_error": "In our tests on 21 metals, its reflectance near 633 nm missed the measured one by 4 percentage points in the median, but by 19 to 28 in copper, TiN and AuAl₂, and in an earlier test by 38 in VN."}, "notes": ["The spectrum is that of independent particles, without local fields or spin–orbit coupling. The free electrons' damping isn't calculated, but taken as 0.1 eV. The transitions between bands are smeared by 0.1 eV, and their lifetimes, which would smooth peaks and dips, are left out.", "A reflectance is a flat surface's at normal incidence, and the colour is that of its mirror reflection in daylight. They and ε are means over polarisations. The film is free-standing and has that mean ε, and the sunlight is AM1.5G. The sphere is far smaller than the wavelength, and a value for a range is a mean over photon energy.", "The lowest plasmon is taken as the first energy at which ε₁ rises through zero with an ε₂ under 2, or under 5 if that zero is sharp. The strongest peak of energy loss can lie far higher. Over 8 eV ε₁ often grazes zero, so the plasmon can be many eV wide, and another zero could have counted. Its energy hasn't been tested against measurement."], "values": {"unscreened_plasma_energy_of_free_electrons_eV": 4.58, "least_unscreened_plasma_energy_over_polarisations_eV": 3.58, "polarisation_of_plasmon_and_onset": "across c", "lowest_plasmon_eV": 14.51, "interband_onset_eV": null, "reflectance_percent": {"450 nm": 57, "550 nm": 58, "633 nm": 61, "650 nm": 62}, "permittivity_at_633_nm": {"ε1": -5.2, "ε2": 26}, "interband_ε2": {"0.5 eV": 69, "0.75 eV": 66, "1 eV": 57, "1.25 eV": 45, "1.5 eV": 37, "2 eV": 25, "3 eV": 16, "5 eV": 15}, "plasmonic_quality_−ε1/ε2_at_633_nm": 0.2, "colour_CIELAB": {"L*": 81, "a*": 1, "b*": 3, "C*": 3}, "sunlight_absorbed_by_an_opaque_piece_percent": 36, "daylight_through_a_10_nm_film_percent": 18, "width_of_hyperbolic_range_eV": 0.0, "absorption_of_a_small_sphere_in_water_um2_per_um3": {"400 to 700 nm": 13, "700 to 1350 nm": 3.6}, "mean_interband_ε2_from_800_to_2500_nm": 54}, "structure": {"cell": {"a": 3.416, "c": 9.558}, "sites": [["Nb", "1a", 0, 0, 0], ["Nb", "2g", 0, 0, 0.3218], ["Nb", "2h", 0.5, 0.5, 0.1696], ["In", "1d", 0.5, 0.5, 0.5]], "relaxed_in": "r²SCAN", "starting_structure": "a calculated one from the Alexandria database"}, "ground_state": {"method": "r²SCAN", "program": "dft", "energy_above_hull_meV_per_atom": 15, "magnetic_order": "none"}, "notes_on_the_results": {"notes": ["The DFT code found the electrons' ground state again for the spectrum, with its own PAW datasets, at the structure that an earlier build had relaxed. The spectrum's ε₁ includes, at each photon energy, the part from the empty bands above those that are summed, and from the atoms' cores where their datasets allow that.", "The free electrons' plasma energy is 4.58 eV (5.0 across c and 3.6 along c). The plasmon is given for light polarised across c, where the crystal conducts best. That polarisation's ε₁ first rises through zero at 2.08 eV, but with an ε₂ of 24 that is too damped to count as a plasmon. The lowest zero that is sharp, or has little loss, is the plasmon at 14.51 eV.", "For light polarised across c, the ε₂ of the transitions between bands is already over 1 at 0.3 eV, the lowest energy that is looked at, so no onset is given. A clear window, in which it stays under 1 just above the plasmon, is looked for only where the plasmon lies under 5 eV.", "At 633 nm, depending on the polarisation, it reflects 59% across c and 67% along c, a contrast of 8 points.", "The absorption of a small sphere of it in water has no strong, clear peak between 0.5 and 5 eV, but rises to 33 μm² per μm³ by 5 eV. The sphere's plasmon needs ε₁ near −3.5 and a small ε₂.", "From 2.99 eV to 4.35 eV, ε₁ is negative for one polarisation and positive for another, and that is the widest of several such stretches. But to count as hyperbolic it has to be larger in size than ε₂ in both, and no such range is 0.05 eV wide. Within that stretch it comes nearest at 3.91 eV, where ε is −1.9 + 17i across c and 2.0 + 18i along c.", "ε₁ only grazes zero at the plasmon of 14.51 eV, so a small change in ε₁ would remove that crossing. At energies just above the plasmon it stays under 0.02, and it turns negative again at 14.62 eV. Its widest positive stretch after that is from 19.71 eV to the spectrum's end, at 24.00 eV."]}, "run_times": {"this_property": ["r²SCAN single point with independent-particle optics (6 atoms, 486 k-points, 60 empty bands, k·p interpolation between the k-points): 15 s on 16 vCPUs (Intel Xeon)."]}}